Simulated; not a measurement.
{"formula": "YInPo2", "space_group": "R-3m", "property": "optical response and colour of a metal", "method": {"name": "r²SCAN+rVV10", "program": "dft", "known_error": "In our tests on 21 metals, its reflectance near 633 nm missed the measured one by 4 percentage points in the median, but by 19 to 28 in copper, TiN and AuAl₂, and in an earlier test by 38 in VN."}, "notes": ["The spectrum is that of independent particles, without local fields or spin–orbit coupling. The free electrons' damping isn't calculated, but taken as 0.1 eV. The transitions between bands are smeared by 0.1 eV, and their lifetimes, which would smooth peaks and dips, are left out.", "A reflectance is a flat surface's at normal incidence, and the colour is that of its mirror reflection in daylight. They and ε are means over polarisations. The film is free-standing and has that mean ε, and the sunlight is AM1.5G. The sphere is far smaller than the wavelength, and a value for a range is a mean over photon energy.", "The remaining notes are on the crystal's structure and ground state.", "Nearly all the compounds of Po from which the hull is built are copies of like elements' compounds, so a missing competing phase is likelier than usual."], "caution": "Some of these results are doubtful; see the notes after them.", "values": {"unscreened_plasma_energy_of_free_electrons_eV": null, "polarisation_of_plasmon_and_onset": "none, as they are those of the mean ε", "lowest_plasmon_eV": null, "interband_onset_eV": 1.57, "reflectance_percent": {"450 nm": 51, "550 nm": 46, "633 nm": 42, "650 nm": 41}, "permittivity_at_633_nm": {"ε1": 21, "ε2": 3.9}, "interband_ε2": {"0.5 eV": 0.01, "0.75 eV": 0.01, "1 eV": 0.08, "1.25 eV": 0.15, "1.5 eV": 0.58, "2 eV": 4.3, "3 eV": 21, "5 eV": 6.3}, "colour_CIELAB": {"L*": 73, "a*": -3, "b*": -6, "C*": 6}, "sunlight_absorbed_by_an_opaque_piece_percent": 59, "daylight_through_a_10_nm_film_percent": 28, "width_of_hyperbolic_range_eV": 0.0, "absorption_of_a_small_sphere_in_water_um2_per_um3": {"400 to 700 nm": 5.3, "700 to 1350 nm": 0.22}, "mean_interband_ε2_from_800_to_2500_nm": 0.14}, "structure": {"cell": {"a": 4.477, "c": 24.45}, "sites": [["Y", "3a", 0, 0, 0], ["In", "3b", 0, 0, 0.5], ["Po", "6c", 0, 0, 0.2579]], "relaxed_in": "r²SCAN+rVV10", "starting_structure": "a guess, made by putting other elements into another crystal's structure, with its cell estimated from like compounds, by learned potentials and a fit to DFT's volumes"}, "ground_state": {"method": "r²SCAN+rVV10", "program": "dft", "energy_above_hull_meV_per_atom": 25, "magnetic_order": "none"}, "notes_on_the_results": {"notes": ["In this method it is a semimetal, whose few free carriers depend on how the Fermi level is smeared. Their plasma energy comes out about 0.4 eV (0.3 across c and 0.4 along c), which is too rough to count as a value, and the plasmon gets none either.", "Up to 8 eV, the mean ε₂ of the transitions between bands has local peaks of 25 at 2.7 eV, 23 at 3.5 eV and 3.6 at 6.9 eV. It first reaches 1 at 1.57 eV.", "At 633 nm, depending on the polarisation, it reflects 41% across c and 44% along c, a contrast of 3 points.", "The absorption of a small sphere of it in water has no strong, clear peak between 0.5 and 5 eV, but rises to 65 μm² per μm³ by 5 eV. The sphere's plasmon needs ε₁ near −3.5 and a small ε₂.", "From 3.63 eV to 3.72 eV, ε₁ is negative for one polarisation and positive for another. But to count as hyperbolic it has to be larger in size than ε₂ in both, and no such range is 0.05 eV wide. Within that stretch it comes nearest at 3.70 eV, where ε is −0.38 + 17i across c and 0.74 + 28i along c.", "The remaining notes are on the crystal's structure and ground state.", "The ground state's bands, in r²SCAN+rVV10, touch or overlap only slightly, and that functional can close a real gap.", "Spin–orbit coupling takes the ground state's density of states at the Fermi level from 0.02 to 0.13 per eV per atom."]}, "run_times": {"this_property": ["r²SCAN+rVV10 single point with independent-particle optics (4 atoms, 256 k-points, 43 empty bands, k·p interpolation between the k-points): 24 min on 4 vCPUs (Intel Xeon)."]}}